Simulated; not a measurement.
{"formula": "Bi3NbO7", "space_group": "P-1", "property": "surface energy and band edges", "of": {"face": "(1 1 0)", "termination": "half a plane of Bi, with 2 O at 0.96 Å beneath it as cut"}, "method": {"name": "r²SCAN on a slab, with HSE06 for the band edges that are marked so", "program": "dft", "known_error": "In our tests on ten faces, ionisation energies were on average 0.4 eV off in HSE06 and 0.8 in r²SCAN, and up to 1.1 and 1.7 too low (MgO), and seven faces' affinities 0.3 and 0.4 eV off on average, and up to 0.9 and 1.2; the surface energy is untested."}, "notes": ["The cut leaves half of one plane on each side, and a face that ends in a whole plane can have very different values.", "The cut breaks 6.4 Bi–O (2.28 to 2.54 Å) bonds per nm², besides 12.9 Bi–O (2.80 to 3.01 Å) contacts, for the two new faces together.", "The slab is bare and stoichiometric. A learned potential (PET-OMat) chose its cut and starting positions, from which r²SCAN relaxed it, with its middle held. A reconstruction may have been missed.", "The remaining notes are on the crystal's structure and ground state.", "With spin–orbit coupling a gap in r²SCAN is usually too narrow, so it needn't be nearer the real one than the gap without."], "caution": "Some of these results are doubtful; see the notes after them.", "values": {"surface_energy_J_per_m2": 0.39, "ionisation_energy_eV": 4.67, "electron_affinity_eV": 1.89, "ionisation_energy_hse06_eV": 5.1, "electron_affinity_hse06_eV": 1.59, "gap_at_face_eV": 2.77, "tensile_surface_stress_averaged_over_directions_N_per_m": -0.5, "outer_atoms_move_out_from_slab_middle_A": {"Bi": -0.24}}, "structure": {"cell": {"a": 6.657, "b": 6.966, "c": 7.64, "alpha": 73.15, "beta": 88.9, "gamma": 75.6}, "sites": [["Bi", "2i", 0.2599, 0.4884, 0.3805], ["Bi", "2i", 0.2657, 0.5389, 0.8719], ["Bi", "2i", 0.4841, 0.0148, 0.7569], ["Nb", "1a", 0, 0, 0], ["Nb", "1b", 0, 0, 0.5], ["O", "2i", 0.0924, 0.9295, 0.7684], ["O", "2i", 0.1036, 0.6978, 0.1264], ["O", "2i", 0.0972, 0.697, 0.5278], ["O", "2i", 0.2752, 0.0392, 0.4337], ["O", "2i", 0.2753, 0.0501, 0.0331], ["O", "2i", 0.4736, 0.3819, 0.689], ["O", "2i", 0.4725, 0.3343, 0.1292]], "relaxed_in": "r²SCAN", "starting_structure": "a guess, made by putting other elements into another crystal's structure, and relaxing or resizing it with learned potentials", "slab": {"atoms": 88, "thickness_A": 21.1, "surface_cell": {"a": 7.64, "b": 8.35, "gamma": 103.1}}}, "ground_state": {"method": "r²SCAN", "program": "dft", "energy_above_hull_meV_per_atom": 0, "magnetic_order": "none"}, "notes_on_the_results": {"notes": ["The surface stress isn't converged with thickness: a thinner slab gives -0.2 N/m.", "The values leave out spin–orbit coupling, which takes the crystal's gap from 2.77 to 2.51 eV, and can move both band edges.", "The remaining notes are on the crystal's structure and ground state.", "Without spin–orbit coupling, a wide gap in r²SCAN of an oxide of Bi is typically within about 10% of the measured edge of absorption."]}, "run_times": {"this_property": ["The learned potential PET-OMat, first guess at the structure, which DFT may not use (22 atoms): 11 s on 4 vCPUs (AMD EPYC).", "The learned potential PET-OMat, screening and relaxations of candidate slabs, 4 runs: from 3.0 min (at most 128 atoms, 1 face) to 7.5 min (at most 128 atoms, 15 faces) on 16 vCPUs, summing to 19 min.", "r²SCAN relaxation in a fixed cell, 6 runs (cell with vacuum): from 39 s (44 atoms, 9 k-points, 11 steps) to 3.0 min (132 atoms, 6 k-points, 10 steps) on 16 vCPUs, summing to 7.8 min.", "r²SCAN single point, 14 runs: from 5 s (22 atoms, 45 k-points) to 7.5 min (132 atoms, 36 k-points, cell with vacuum) on 16 vCPUs (AMD EPYC), summing to 18 min.", "r²SCAN single point (44 atoms, 4 k-points, cell with vacuum): 39 s on 4 vCPUs (AMD EPYC).", "r²SCAN single point with band energies, 3 runs (cell with vacuum): from 45 s (66 atoms, 12 k-points, bands at 20 k-points) to 4.3 min (132 atoms, 8 k-points, bands at 17 k-points) on 16 vCPUs (AMD EPYC), summing to 6.2 min.", "r²SCAN single point with band energies, 2 runs (22 atoms, bands at 1 k-point): 7 s (24 k-points) and 8 s (36 k-points) on 4 vCPUs (AMD EPYC).", "HSE06 single point with band energies (22 atoms, 36 k-points, bands at 3 k-points): 42 s on 16 vCPUs (AMD EPYC).", "HSE06 single point, 3 runs (cell with vacuum): from 47 s (44 atoms, 4 k-points) to 80 s (66 atoms, 4 k-points) on 16 vCPUs (AMD EPYC), summing to 3.2 min.", "Together these used 15 vCPU-hours.", "These runs were for 3 cuts of its faces together."]}}